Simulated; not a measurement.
{"formula": "InGaSn2S5", "space_group": "Cmc2_1", "property": "band gap", "method": {"name": "HSE06, without phonons or spin–orbit coupling, but for the values that name the coupling", "program": "dft", "known_error": "In our tests on 150 semiconductors to which it gave 1 to 4 eV, HSE06 missed the measured gap by 0.3 eV on average, and was up to about 1 eV too narrow in ionic ones."}, "notes": ["HSE06's band edges were sought on its k-mesh, at points where the ground state's bands lie at or near their edges, and where its own levels pointed to a narrower gap. So a place that symmetry doesn't fix is usually taken from those bands, and is only rough.", "The change that spin–orbit coupling makes to the gap is from HSE06 made self-consistent with it.", "In our tests on 16 gaps under 4 eV, HSE06 with the coupling was 0.2 eV narrower than measured on average, and it can be 1 eV narrower in an ionic crystal.", "Coordinates of k are in the reciprocal axes of the conventional cell."], "structure": {"cell": {"a": 3.765, "b": 17.27, "c": 12.643}, "sites": [["In", "4a", 0, 0.1982, 0], ["Ga", "4a", 0, 0.4501, 0.4009], ["Sn", "4a", 0, 0.127, 0.2977], ["Sn", "4a", 0, 0.1377, 0.6431], ["S", "4a", 0, 0.0384, 0.0069], ["S", "4a", 0, 0.2939, 0.646], ["S", "4a", 0, 0.3201, 0.3589], ["S", "4a", 0, 0.3484, 0.997], ["S", "4a", 0, 0.479, 0.7529]], "relaxed_in": "r²SCAN+rVV10", "starting_structure": "a calculated one from the Alexandria database"}, "values": {"band_gap_eV": 1.24, "gap_type": "indirect", "valence_top_at": "zone-boundary point k = (0, 1, 0)", "conduction_bottom_at": "near k = (0.47, 0, 0.42)", "least_direct_gap_eV": 1.65, "least_direct_gap_at": "near k = (0, 0.67, 0)", "band_gap_with_spin_orbit_eV": 1.18, "least_direct_gap_with_spin_orbit_eV": 1.63}, "ground_state": {"method": "r²SCAN+rVV10", "program": "dft", "energy_above_hull_meV_per_atom": 18, "band_gap_eV": 0.88, "band_gap_with_spin_orbit_eV": 0.85, "magnetic_order": "none"}, "run_times": {"this_property": ["HSE06 single point with band energies (18 atoms, 81 k-points, bands at 7 k-points): 74 s on 32 vCPUs (AMD EPYC).", "HSE06 single point with band energies (18 atoms, 10 k-points, bands at 4 k-points): 38 s on 16 vCPUs (AMD EPYC).", "HSE06+SOC single point with band energies (18 atoms, 10 k-points, bands at 4 k-points): 3.2 min on 32 vCPUs (AMD EPYC).", "Together these used 2.5 vCPU-hours."]}}